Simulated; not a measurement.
{"formula": "CaAg4In8", "space_group": "I4/mmm", "property": "orbital make-up of the electronic states", "method": {"name": "r²SCAN, with Löwdin's projections of the states", "program": "our DFT code", "known_error": "In our tests on 61 crystals, our DFT code and VASP agreed within 0.05 eV on a centre and 1 point on a share nine times in ten, but another choice of orbitals often changes a share by 10 to 60% of itself, and typically moves a centre by 0.1 eV, or by 0.3 for an early metal's d and 0.7 for a metal's p."}, "notes": ["Our DFT code projects the states on free atoms' orbitals, made orthogonal by Löwdin's method, and our own script averages over energy, so counts and shares are approximate.", "A shell's centre is the mean energy of the middle 80% of its filled states, over all its element's atoms, and its marks are the means around their 10% and 90% points. Its count includes its share of the bonds, so a formally empty shell has one too.", "Energies are from the Fermi level, and states are counted down to −12 eV, or −17 for In 5s and In 5p. A shell may have gaps between its marks, so its centre is a mean and needn't be a level. Weight in a distant band can pull a mark far out, and the centre too.", "Densities of states are of both spins, and are converged to about 5%, except beside narrow peaks and in dips. Those at the Fermi level are averaged over about 0.1 eV, so beside a steep edge they take in its tail.", "The rest of the states lies in shells that aren't named, such as most elements' outer s, or in no orbital, as between the atoms. Most metals' empty p shells aren't projected on, so their neighbours' counts and shares take in part of that weight.", "The empty d shell of Ca is projected on for the shares, and not for the counts.", "The d shell of Ca is wide enough to take in part of the neighbours' states, so its weight at the Fermi level can be too high.", "These states are calculated without spin–orbit coupling, which would split In 5p."], "structure": {"cell": {"a": 10.023, "c": 5.873}, "sites": [["Ca", "2a", 0, 0, 0], ["Ag", "8f", 0.25, 0.25, 0.25], ["In", "8i", 0.3452, 0, 0], ["In", "8j", 0.2848, 0.5, 0]], "relaxed_in": "r²SCAN", "starting_structure": "a calculated one from the Alexandria database"}, "values": {"filled_shells": {"Ag 4d": {"electrons_per_atom": 9.8, "centre_eV": -5.49, "lower_mark_eV": -6.4, "upper_mark_eV": -4.4}, "In 5s": {"electrons_per_atom": 1.2, "centre_eV": -5.49, "lower_mark_eV": -8.9, "upper_mark_eV": -1.1}, "In 5p": {"electrons_per_atom": 2.2, "centre_eV": -3.52, "lower_mark_eV": -7.6, "upper_mark_eV": -0.7}}, "states_at_the_fermi_level_per_eV_per_atom": 0.3, "mean_states_per_eV_per_atom_in_ranges_from_the_fermi_level": {"−1.5 to 0 eV": 0.33, "−0.3 to 0 eV": 0.33, "0 to 0.3 eV": 0.31, "0 to 1.5 eV": 0.36}, "shares_at_the_fermi_level_percent": {"In 5p": 54, "In 5s": 24, "Ca 3d": 7, "Ag 4d": 5, "the rest": 11}, "states_at_the_fermi_level_per_eV_per_atom_of_its_element": {"Ca 3d": 0.26, "Ag 4d": 0.049, "In 5s": 0.12, "In 5p": 0.26}}, "ground_state": {"method": "r²SCAN", "program": "our DFT code", "energy_above_hull_meV_per_atom": 45, "magnetic_order": "none"}, "notes_on_the_results": {"notes": ["Within 1.5 eV of the Fermi level the density of states, per eV and atom and averaged over about 0.1 eV, is highest (0.50) at the upper end of that range. Within 1.5 eV of the Fermi level it is lowest (0.27) at −0.35 eV."]}, "run_times": {"this_property": ["Our DFT code, r²SCAN single point with density of states, 2 runs (13 atoms, 7×7×7 k-mesh, 13×13×13 k-mesh for the density of states): 35 to 37 s each on 16 vCPUs (AMD EPYC).", "Of these, the runs added for the analysis of the shells (methods run: r²SCAN) used 9.3 vCPU-minutes.", "Of these, the runs added for the analysis of the Fermi level (methods run: r²SCAN) used 9.9 vCPU-minutes.", "A calculation may also rest on runs that weren't added for it."]}}